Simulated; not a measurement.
{"formula": "Tl2CdSnSe4", "space_group": "I-42m", "property": "an insulator's quasiparticle gap, as photoemission measures it", "method": {"name": "a repeat of G₀W₀, starting from the crystal as relaxed in r²SCAN+rVV10", "program": "VASP 6.6.1", "settings": {"start": "r²SCAN"}, "as_run": ["G₀W₀ was repeated only on a coarser k-mesh and with the smaller bases, with no estimate of the repeat's own error. The corrections for finer meshes and for the largest basis are our DFT code's in both results, and are unchecked."], "by_quantity": ["band gap, least direct gap: G₀W₀ from r²SCAN"], "the_first_calculation_in_general": "One step of many-body perturbation theory corrects a starting functional's band edges for screened exchange and correlation. Excitons, phonons and spin–orbit coupling, which usually lower absorption edges, are left out. Started from r²SCAN it averaged 0.1 eV above 24 simple solids' measured gaps, and started from HSE06 0.3, scattering by 0.2. From r²SCAN, shallow filled d levels left gaps too narrow, by 1.4 eV in CuCl and 0.5 in ZnO, probably partly because our basis is incomplete. Our DFT code calculates the quasiparticle levels. Our own scripts extrapolate them in plane waves and k-points, interpolate the corrections onto the crystal's denser bands, and for heavy atoms may estimate spin–orbit coupling from its effect in r²SCAN."}, "notes": ["VASP repeated G₀W₀ from r²SCAN on the ground state's structure, with its own PAW files, on 4 k-points. VASP also repeated the runs that extrapolate the basis, up to a cutoff of 165 eV in the screening, on a coarse mesh. The corrections for finer meshes and higher cutoffs are our DFT code's."], "caution": "Some of these results are doubtful; see the notes after them.", "structure": {"cell": {"a": 8.045, "c": 6.885}, "sites": [["Tl", "4c", 0, 0.5, 0], ["Cd", "2a", 0, 0, 0], ["Sn", "2b", 0, 0, 0.5], ["Se", "8i", 0.1739, 0.1739, 0.2655]], "relaxed_in": "r²SCAN+rVV10", "starting_structure": "a calculated one, made by putting other elements into a structure from the Materials Project or the Crystallography Open Database and relaxing it with the learned potential PET-OMat"}, "values": {"band_gap_by_G₀W₀_from_r²SCAN_in_eV": 1.58, "least_direct_gap_by_G₀W₀_from_r²SCAN_in_eV": 1.58, "excess_of_the_least_direct_gap_over_the_band_gap_by_G₀W₀_from_r²SCAN_in_eV": 0}, "notes_on_the_results": {"notes": ["Band gap by G₀W₀: 1.58 eV with VASP's runs in place of those of our DFT code, against 1.56 from our DFT code alone.", "G₀W₀ was repeated only on a coarser k-mesh and with the smaller bases, with no estimate of the repeat's own error. The corrections for finer meshes and for the largest basis are our DFT code's in both results, and are unchecked."]}, "run_times": {"this_calculation": ["VASP, G₀W₀@r²SCAN quasiparticle energies with their ground state, 3 runs (8 atoms, 4 k-points): from 5.8 min (640 bands, 105 eV screening cutoff) to 11 min (1,168 bands, 165 eV screening cutoff) on 16 vCPUs, summing to 24 min."]}}